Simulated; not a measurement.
{"formula": "V3(PO4)2", "space_group": "P2_1/c", "property": "infrared spectrum", "method": {"name": "r²SCAN+U (U = 1 eV on V), from the harmonic vibrations at Γ and the Born charges, with those charges from Berry phases, and with the electronic permittivity in HSE06", "program": "dft", "known_error": "In our tests of r²SCAN on 200 measured infrared and Raman lines of 41 crystals, half of the frequencies were within 1.6% and nine in ten within 7%, soft ones worst, but no intensity was compared with a measurement; none of those tests was on a magnet."}, "notes": ["In our tests HSE06's electronic permittivity was 5% below the measured one in MnO, and 7 to 25% below PBEsol+U's in four oxides.", "By symmetry, the optical modes are 18Ag + 18Bg, seen in Raman spectra alone; and 20Au + 19Bu, seen in infrared spectra alone.", "Only a few kinds of bond are examined in naming a mode's motion, so it may also stretch others.", "The magnetic order has less symmetry than the atoms, and the modes are averaged over its domains, so any splitting that it causes is left out.", "The lines are at their harmonic, transverse frequencies. Stability away from Γ wasn't calculated. Intensities are areas, averaged over directions and for a mole of the formula as it's written. A relative one has the largest as 100, and is null where symmetry forbids the line. Brackets give the direction of the field that is absorbed. Only the main shares of the kinetic energy are given.", "The remaining notes are on the crystal's structure and ground state.", "In our tests on oxides, the gap in r²SCAN with a U missed measured ones by 0.5 eV on average, and was about as often too wide as too narrow.", "r²SCAN+U can choose the wrong magnetic order, or give one to a crystal that really has none."], "values": {"infrared_active_lines": 39, "strongest_line_cm-1": 1055, "its_intensity_km_per_mol": 2303, "total_intensity_km_per_mol": 8277, "highest_polar_longitudinal_frequency_cm-1": 1171, "lines": [{"frequency_cm-1": 76, "symmetry": "Au (∥ b)", "relative_intensity": 0, "raman_active": false, "kinetic_energy": "V 48%, O 41%"}, {"frequency_cm-1": 86, "symmetry": "Bu (⊥ b)", "relative_intensity": 0, "raman_active": false, "kinetic_energy": "V 52%, O 46%"}, {"frequency_cm-1": 91, "symmetry": "Bg", "relative_intensity": null, "raman_active": true, "kinetic_energy": "V 54%, O 32%"}, {"frequency_cm-1": 100, "symmetry": "Ag", "relative_intensity": null, "raman_active": true, "kinetic_energy": "V 54%, O 38%"}, {"frequency_cm-1": 113, "symmetry": "Ag", "relative_intensity": null, "raman_active": true, "kinetic_energy": "O 46%, V 32%, P 21%", "motion": "shifts PO₄ groups"}, {"frequency_cm-1": 130, "symmetry": "Ag", "relative_intensity": null, "raman_active": true, "kinetic_energy": "O 54%, V 33%"}, {"frequency_cm-1": 136, "symmetry": "Au (∥ b)", "relative_intensity": 0, "raman_active": false, "kinetic_energy": "V 57%, O 33%"}, {"frequency_cm-1": 140, "symmetry": "Bu (⊥ b)", "relative_intensity": 0, "raman_active": false, "kinetic_energy": "O 76%, V 24%", "motion": "turns PO₄ groups"}, {"frequency_cm-1": 149, "symmetry": "Ag", "relative_intensity": null, "raman_active": true, "kinetic_energy": "O 75%, V 16%"}, {"frequency_cm-1": 153, "symmetry": "Bg", "relative_intensity": null, "raman_active": true, "kinetic_energy": "O 89%", "motion": "turns PO₄ groups"}, {"frequency_cm-1": 166, "symmetry": "Bg", "relative_intensity": null, "raman_active": true, "kinetic_energy": "V 56%, O 35%"}, {"frequency_cm-1": 170, "symmetry": "Au (∥ b)", "relative_intensity": 0, "raman_active": false, "kinetic_energy": "O 74%, V 19%", "motion": "turns PO₄ groups"}, {"frequency_cm-1": 207, "symmetry": "Au (∥ b)", "relative_intensity": 0, "raman_active": false, "kinetic_energy": "V 45%, O 43%"}, {"frequency_cm-1": 210, "symmetry": "Bg", "relative_intensity": null, "raman_active": true, "kinetic_energy": "O 52%, V 27%, P 22%", "motion": "shifts PO₄ groups"}, {"frequency_cm-1": 219, "symmetry": "Bu (⊥ b)", "relative_intensity": 0, "raman_active": false, "kinetic_energy": "V 48%, O 33%, P 19%"}, {"frequency_cm-1": 222, "symmetry": "Au (∥ b)", "relative_intensity": 0, "raman_active": false, "kinetic_energy": "V 89%"}, {"frequency_cm-1": 228, "symmetry": "Ag", "relative_intensity": null, "raman_active": true, "kinetic_energy": "O 78%"}, {"frequency_cm-1": 229, "symmetry": "Bu (⊥ b)", "relative_intensity": 2, "raman_active": false, "kinetic_energy": "V 64%, O 31%"}, {"frequency_cm-1": 236, "symmetry": "Au (∥ b)", "relative_intensity": 0, "raman_active": false, "kinetic_energy": "V 84%, O 16%"}, {"frequency_cm-1": 236, "symmetry": "Bu (⊥ b)", "relative_intensity": 0, "raman_active": false, "kinetic_energy": "V 81%, O 18%"}, {"frequency_cm-1": 237, "symmetry": "Bg", "relative_intensity": null, "raman_active": true, "kinetic_energy": "O 52%, V 39%"}, {"frequency_cm-1": 245, "symmetry": "Au (∥ b)", "relative_intensity": 0, "raman_active": false, "kinetic_energy": "O 63%, V 24%"}, {"frequency_cm-1": 249, "symmetry": "Bu (⊥ b)", "relative_intensity": 0, "raman_active": false, "kinetic_energy": "O 56%, V 41%"}, {"frequency_cm-1": 253, "symmetry": "Bg", "relative_intensity": null, "raman_active": true, "kinetic_energy": "O 75%, P 18%"}, {"frequency_cm-1": 275, "symmetry": "Ag", "relative_intensity": null, "raman_active": true, "kinetic_energy": "O 61%, V 33%"}, {"frequency_cm-1": 293, "symmetry": "Au (∥ b)", "relative_intensity": 0, "raman_active": false, "kinetic_energy": "O 50%, V 45%"}, {"frequency_cm-1": 302, "symmetry": "Bg", "relative_intensity": null, "raman_active": true, "kinetic_energy": "O 65%, P 21%"}, {"frequency_cm-1": 305, "symmetry": "Ag", "relative_intensity": null, "raman_active": true, "kinetic_energy": "V 48%, O 36%, P 17%", "motion": "stretches V–O"}, {"frequency_cm-1": 305, "symmetry": "Bu (⊥ b)", "relative_intensity": 10, "raman_active": false, "kinetic_energy": "V 47%, O 38%"}, {"frequency_cm-1": 315, "symmetry": "Au (∥ b)", "relative_intensity": 0, "raman_active": false, "kinetic_energy": "O 49%, V 47%", "motion": "stretches V–O"}, {"frequency_cm-1": 323, "symmetry": "Bu (⊥ b)", "relative_intensity": 12, "raman_active": false, "kinetic_energy": "V 52%, O 44%", "motion": "stretches V–O"}, {"frequency_cm-1": 328, "symmetry": "Bg", "relative_intensity": null, "raman_active": true, "kinetic_energy": "V 48%, O 47%", "motion": "stretches V–O"}, {"frequency_cm-1": 329, "symmetry": "Bu (⊥ b)", "relative_intensity": 11, "raman_active": false, "kinetic_energy": "O 45%, V 44%", "motion": "stretches V–O"}, {"frequency_cm-1": 333, "symmetry": "Ag", "relative_intensity": null, "raman_active": true, "kinetic_energy": "V 48%, O 39%"}, {"frequency_cm-1": 345, "symmetry": "Au (∥ b)", "relative_intensity": 16, "raman_active": false, "kinetic_energy": "V 50%, O 32%, P 17%", "motion": "stretches V–O"}, {"frequency_cm-1": 360, "symmetry": "Ag", "relative_intensity": null, "raman_active": true, "kinetic_energy": "O 98%", "motion": "turns PO₄ groups"}, {"frequency_cm-1": 368, "symmetry": "Au (∥ b)", "relative_intensity": 0, "raman_active": false, "kinetic_energy": "O 87%", "motion": "turns PO₄ groups"}, {"frequency_cm-1": 378, "symmetry": "Bg", "relative_intensity": null, "raman_active": true, "kinetic_energy": "O 74%, V 22%", "motion": "stretches V–O"}, {"frequency_cm-1": 389, "symmetry": "Bu (⊥ b)", "relative_intensity": 3, "raman_active": false, "kinetic_energy": "O 73%, V 26%", "motion": "turns PO₄ groups"}, {"frequency_cm-1": 447, "symmetry": "Au (∥ b)", "relative_intensity": 0, "raman_active": false, "kinetic_energy": "O 85%", "motion": "bends PO₄ groups"}, {"frequency_cm-1": 450, "symmetry": "Bg", "relative_intensity": null, "raman_active": true, "kinetic_energy": "O 79%", "motion": "bends PO₄ groups"}, {"frequency_cm-1": 455, "symmetry": "Bu (⊥ b)", "relative_intensity": 5, "raman_active": false, "kinetic_energy": "O 82%", "motion": "bends PO₄ groups"}, {"frequency_cm-1": 456, "symmetry": "Ag", "relative_intensity": null, "raman_active": true, "kinetic_energy": "O 84%", "motion": "bends PO₄ groups"}, {"frequency_cm-1": 474, "symmetry": "Ag", "relative_intensity": null, "raman_active": true, "kinetic_energy": "O 95%", "motion": "bends PO₄ groups"}, {"frequency_cm-1": 479, "symmetry": "Bg", "relative_intensity": null, "raman_active": true, "kinetic_energy": "O 93%", "motion": "bends PO₄ groups"}, {"frequency_cm-1": 494, "symmetry": "Bu (⊥ b)", "relative_intensity": 0, "raman_active": false, "kinetic_energy": "O 90%", "motion": "bends PO₄ groups"}, {"frequency_cm-1": 499, "symmetry": "Au (∥ b)", "relative_intensity": 0, "raman_active": false, "kinetic_energy": "O 87%", "motion": "bends PO₄ groups"}, {"frequency_cm-1": 543, "symmetry": "Ag", "relative_intensity": null, "raman_active": true, "kinetic_energy": "O 66%, P 32%", "motion": "bends PO₄ groups"}, {"frequency_cm-1": 545, "symmetry": "Bu (⊥ b)", "relative_intensity": 5, "raman_active": false, "kinetic_energy": "O 63%, P 33%", "motion": "bends PO₄ groups"}, {"frequency_cm-1": 550, "symmetry": "Bg", "relative_intensity": null, "raman_active": true, "kinetic_energy": "O 68%, P 30%", "motion": "bends PO₄ groups"}, {"frequency_cm-1": 559, "symmetry": "Au (∥ b)", "relative_intensity": 0, "raman_active": false, "kinetic_energy": "O 67%, P 28%", "motion": "bends PO₄ groups"}, {"frequency_cm-1": 590, "symmetry": "Bu (⊥ b)", "relative_intensity": 21, "raman_active": false, "kinetic_energy": "O 72%, P 26%", "motion": "bends PO₄ groups"}, {"frequency_cm-1": 592, "symmetry": "Au (∥ b)", "relative_intensity": 19, "raman_active": false, "kinetic_energy": "O 76%, P 21%", "motion": "bends PO₄ groups"}, {"frequency_cm-1": 600, "symmetry": "Ag", "relative_intensity": null, "raman_active": true, "kinetic_energy": "O 67%, P 30%", "motion": "bends PO₄ groups"}, {"frequency_cm-1": 601, "symmetry": "Bg", "relative_intensity": null, "raman_active": true, "kinetic_energy": "O 83%, P 17%", "motion": "bends PO₄ groups"}, {"frequency_cm-1": 606, "symmetry": "Ag", "relative_intensity": null, "raman_active": true, "kinetic_energy": "O 82%, P 16%", "motion": "bends PO₄ groups"}, {"frequency_cm-1": 622, "symmetry": "Bg", "relative_intensity": null, "raman_active": true, "kinetic_energy": "O 82%, P 15%", "motion": "bends PO₄ groups"}, {"frequency_cm-1": 624, "symmetry": "Au (∥ b)", "relative_intensity": 0, "raman_active": false, "kinetic_energy": "O 76%, P 18%", "motion": "bends PO₄ groups"}, {"frequency_cm-1": 629, "symmetry": "Bu (⊥ b)", "relative_intensity": 2, "raman_active": false, "kinetic_energy": "O 81%", "motion": "bends PO₄ groups"}, {"frequency_cm-1": 950, "symmetry": "Au (∥ b)", "relative_intensity": 11, "raman_active": false, "kinetic_energy": "O 87%", "motion": "stretches P–O"}, {"frequency_cm-1": 958, "symmetry": "Ag", "relative_intensity": null, "raman_active": true, "kinetic_energy": "O 89%", "motion": "stretches P–O"}, {"frequency_cm-1": 959, "symmetry": "Bu (⊥ b)", "relative_intensity": 4, "raman_active": false, "kinetic_energy": "O 91%", "motion": "stretches P–O"}, {"frequency_cm-1": 962, "symmetry": "Bg", "relative_intensity": null, "raman_active": true, "kinetic_energy": "O 96%", "motion": "stretches P–O symmetrically"}, {"frequency_cm-1": 986, "symmetry": "Bu (⊥ b)", "relative_intensity": 30, "raman_active": false, "kinetic_energy": "O 64%, P 35%", "motion": "stretches P–O antisymmetrically"}, {"frequency_cm-1": 991, "symmetry": "Ag", "relative_intensity": null, "raman_active": true, "kinetic_energy": "O 68%, P 32%", "motion": "stretches P–O antisymmetrically"}, {"frequency_cm-1": 998, "symmetry": "Au (∥ b)", "relative_intensity": 34, "raman_active": false, "kinetic_energy": "O 69%, P 31%", "motion": "stretches P–O antisymmetrically"}, {"frequency_cm-1": 1030, "symmetry": "Au (∥ b)", "relative_intensity": 22, "raman_active": false, "kinetic_energy": "O 60%, P 40%", "motion": "stretches P–O antisymmetrically"}, {"frequency_cm-1": 1036, "symmetry": "Bu (⊥ b)", "relative_intensity": 47, "raman_active": false, "kinetic_energy": "O 61%, P 39%", "motion": "stretches P–O antisymmetrically"}, {"frequency_cm-1": 1043, "symmetry": "Bg", "relative_intensity": null, "raman_active": true, "kinetic_energy": "O 58%, P 42%", "motion": "stretches P–O antisymmetrically"}, {"frequency_cm-1": 1047, "symmetry": "Ag", "relative_intensity": null, "raman_active": true, "kinetic_energy": "O 64%, P 36%", "motion": "stretches P–O antisymmetrically"}, {"frequency_cm-1": 1055, "symmetry": "Bu (⊥ b)", "relative_intensity": 100, "raman_active": false, "kinetic_energy": "O 59%, P 41%", "motion": "stretches P–O antisymmetrically"}, {"frequency_cm-1": 1057, "symmetry": "Ag", "relative_intensity": null, "raman_active": true, "kinetic_energy": "O 60%, P 40%", "motion": "stretches P–O antisymmetrically"}, {"frequency_cm-1": 1066, "symmetry": "Au (∥ b)", "relative_intensity": 0, "raman_active": false, "kinetic_energy": "O 59%, P 41%", "motion": "stretches P–O antisymmetrically"}, {"frequency_cm-1": 1069, "symmetry": "Bg", "relative_intensity": null, "raman_active": true, "kinetic_energy": "O 60%, P 40%", "motion": "stretches P–O antisymmetrically"}, {"frequency_cm-1": 1117, "symmetry": "Bg", "relative_intensity": null, "raman_active": true, "kinetic_energy": "O 60%, P 40%", "motion": "stretches P–O antisymmetrically"}]}, "structure": {"cell": {"a": 5.327, "b": 8.265, "c": 9.184, "beta": 124.16}, "sites": [["V", "2a", 0, 0, 0], ["V", "4e", 0.0019, 0.1433, 0.6118], ["P", "4e", 0.348, 0.6994, 0.3092], ["O", "4e", 0.2018, 0.5831, 0.1515], ["O", "4e", 0.2069, 0.629, 0.7484], ["O", "4e", 0.2652, 0.6469, 0.4389], ["O", "4e", 0.3085, 0.2036, 0.1012]], "relaxed_in": "r²SCAN+U (U = 1 eV on V)", "starting_structure": "a calculated one from the Materials Project"}, "ground_state": {"method": "r²SCAN+U", "program": "dft", "energy_above_hull_meV_per_atom": 81, "magnetic_order": "antiferromagnetic"}, "notes_on_the_results": {"notes": ["The Born charges, as means over directions and each element's atoms, are 2.08 for V, 3.68 for P and −1.70 for O. A line's dipole needn't follow from the mean Born charges, since their principal values run from 1.61 to 2.54 for V and from −2.86 to −0.93 for O.", "The remaining notes are on the crystal's structure and ground state.", "Another structure of this formula, one from the Materials Project in space group P2_1/c too but with its atoms arranged differently, lies 57 meV per atom below the crystal."]}, "run_times": {"this_property": ["r²SCAN+U finite-difference Γ-point phonons with their ground state (52 atoms, 3×3×3 k-mesh, spin-polarised): 2.3 h on 16 vCPUs (Intel Xeon).", "r²SCAN+U single point with Berry-phase polarisation, 79 runs (52 atoms, 4×4×4 k-mesh, spin-polarised): 86 s to 6.0 min each on 16 vCPUs, summing to 4.8 h.", "HSE06 single point (52 atoms, 8 k-points, spin-polarised): 3.4 min on 16 vCPUs (Intel Xeon).", "HSE06 DFPT permittivity and Born charges with their ground state (52 atoms, 8 k-points, further k-points of its own for the field's response, spin-polarised): 25 min on 32 vCPUs (Intel Xeon).", "Together these used 128 vCPU-hours."]}}